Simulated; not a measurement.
{"formula": "EuOsRhB2", "space_group": "F222", "property": "relaxed structure and formation energy", "method": {"name": "r²SCAN", "program": "dft", "known_error": "On alloys and other crystals with few anions or none in our tests, it missed measured formation enthalpies by 0.05 eV per atom and volumes by 1.5% on average. Its competing phases and elements may have used any of our builds. Put on one zero, their energies agreed within 0.13 meV per atom in nine of ten, but about one magnetic run in fifty ended in another state."}, "notes": ["A learned potential took the relaxation's first steps, and DFT finished it. No distortion of lower symmetry was looked for, except any that an order of spins or orbitals brings, so the crystal may be unstable against one.", "The values with spin–orbit coupling rest on a further run, with no atom moved and the spins started along c. All the others leave it out.", "The hull is built from a list of measured and predicted phases of these elements, in the same method. Most of those were relaxed by a learned potential and then loosely by DFT, which in a few left the potential's cell as it was.", "In our tests the cohesive energies of 22 transition metals missed by 0.4 eV per atom on average, and a compound carries its elements' errors in proportion.", "The states at the Fermi level are averaged over about 0.1 eV.", "A label such as Eu1 counts that element's sites, in the structure's order.", "Our list of phases has no other structure of this formula, so none was compared.", "r²SCAN puts Eu's filled 4f levels too high, which narrows the gap of a compound of divalent Eu or closes it, and its volume can be 5% too small. It also binds trivalent Eu too weakly, by about 0.6 eV for each Eu atom beyond its usual error, in our test against measurement.", "r²SCAN can choose the wrong magnetic order in a metal."], "structure": {"cell": {"a": 6.317, "b": 9.244, "c": 10.258}, "sites": [["Eu", "4a", 0, 0, 0], ["Eu", "4c", 0.25, 0.25, 0.25], ["Os", "8g", 0, 0, 0.3651], ["Rh", "8h", 0.25, 0.25, 0.6168], ["B", "8f", 0, 0.3285, 0], ["B", "8i", 0.25, 0.5625, 0.25]], "relaxed_in": "r²SCAN", "before_relaxation": {"source": "a guess, made by putting other elements into another crystal's structure, and relaxing or resizing it with learned potentials", "space_group": "F222", "cell": {"a": 6.324, "b": 9.257, "c": 10.254}, "sites": [["Eu", "4a", 0, 0, 0], ["Eu", "4c", 0.25, 0.25, 0.25], ["Os", "8g", 0, 0, 0.3648], ["Rh", "8h", 0.25, 0.25, 0.6169], ["B", "8f", 0, 0.328, 0], ["B", "8i", 0.25, 0.5635, 0.25]]}}, "values": {"formation_energy_eV_per_atom": -0.573, "energy_above_hull_meV_per_atom": 0, "cohesive_energy_eV_per_atom": 6.2, "band_gap_eV": 0.0, "states_at_fermi_level_per_eV_per_atom": 0.74, "unenhanced_sommerfeld_coefficient_mJ_per_K2_per_mol_of_atoms": 1.74, "density_g_per_cm3": 10.35, "volume_Å3_per_atom": 14.98, "magnetic_order": "ferromagnetic", "kind_of_order_is_decided_in_this_method": true, "net_moment_μB_per_formula_unit": 6.68, "formation_energy_with_spin_orbit_eV_per_atom": -0.572, "band_gap_with_spin_orbit_eV": 0.0, "states_at_fermi_level_with_spin_orbit_per_eV_per_atom": 0.89, "dimensions_of_bonding": 3, "is_polar": false, "nearest_neighbours_Å": {"Os–B": 2.05, "Rh–B": 2.11, "Eu–B": 2.89}, "neighbours": {"Eu1": "6 B (2 at 3.04 and 4 at 3.07 Å), 4 Rh at 3.04 Å, 6 Os (4 at 3.45 and 2 at 3.74 Å) and 4 Eu at 3.80 Å [4 more B at 3.53 Å]", "Eu2": "6 B (2 at 2.89 and 4 at 3.10 Å), 4 Os at 3.04 Å, 6 Rh (4 at 3.44 and 2 at 3.76 Å) and 4 Eu at 3.80 Å [4 more B at 3.60 Å]", "Os": "4 B (2 at 2.05 and 2 at 2.10 Å), 1 Os at 2.77 Å, 2 Rh at 2.81 Å and 4 Eu (2 at 3.04 and 2 at 3.45 Å)", "Rh": "4 B (2 at 2.11 and 2 at 2.21 Å), 1 Rh at 2.73 Å, 2 Os at 2.81 Å and 4 Eu (2 at 3.04 and 2 at 3.44 Å)", "B1": "2 Os at 2.10 Å, 2 Rh at 2.11 Å and 3 Eu (1 at 3.04 and 2 at 3.10 Å)", "B2": "2 Os at 2.05 Å, 2 Rh at 2.21 Å and 3 Eu (1 at 2.89 and 2 at 3.07 Å)"}, "lowest_mixture_of_other_formulas": [{"formula": "Eu2Os3B5", "space_group": "C2", "share_of_atoms": 0.496, "formation_energy_eV_per_atom": -0.469, "structure_is_from": "the Materials Project"}, {"formula": "Eu2Rh5B4", "space_group": "Fmmm", "share_of_atoms": 0.418, "formation_energy_eV_per_atom": -0.71, "structure_is_from": "the Materials Project"}, {"formula": "Os", "share_of_atoms": 0.051}, {"formula": "Eu5Rh2", "space_group": "C2/c", "share_of_atoms": 0.035, "formation_energy_eV_per_atom": -0.373, "structure_is_by_analogy": true}], "energy_above_that_mixture_meV_per_atom": -31}, "notes_on_the_results": {"notes": ["The formation energy is relative to distorted bcc Eu (antiferromagnetic in r²SCAN), hcp Os, fcc Rh and α-rhombohedral B.", "The relaxed crystal is itself among the listed phases, one built by analogy with a form of LaOsRhB₂."]}, "run_times": {"relaxation_and_ground_state": ["The learned potential PET-OMat, first guess at the structure, which DFT may not use (10 atoms): 12 s on 4 vCPUs (AMD EPYC).", "r²SCAN single point, 3 runs (10 atoms, spin-polarised): from 11 s (4×4×4 k-mesh) to 14 s (256 k-points, light settings) on 4 vCPUs (AMD EPYC), summing to 39 s.", "r²SCAN single point, 7 runs (spin-polarised): from 21 s (20 atoms, 128 k-points, light settings) to 77 s (20 atoms, 288 k-points) on 16 vCPUs, summing to 4.0 min.", "r²SCAN relaxation (10 atoms, 256 k-points, spin-polarised, 6 steps): 12 s on 16 vCPUs (AMD EPYC).", "r²SCAN single point (10 atoms, 240 k-points, spin-polarised, light settings): 30 s on 4 vCPUs (AMD EPYC).", "r²SCAN single point with band energies (10 atoms, 576 k-points, bands at 258 k-points, spin-polarised): 23 s on 16 vCPUs (AMD EPYC).", "r²SCAN single point with density of states (10 atoms, 189 k-points, 1,512-point k-mesh for the density of states, spin-polarised): 22 s on 16 vCPUs (Intel Xeon).", "r²SCAN+SOC single point with density of states (10 atoms, 189 k-points, 1,512-point k-mesh for the density of states): 37 s on 16 vCPUs (AMD EPYC).", "Together these used 95 vCPU-minutes."]}}